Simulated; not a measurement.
{"formula": "Rb2BeAsH", "space_group": "P2_1/m", "property": "Bader charges", "method": {"name": "r²SCAN+rVV10, with Bader's analysis of the density", "program": "our DFT code", "known_error": "In our tests on over 100 crystals, our DFT code's and VASP's mean charges of an element differed by 0.01 e in the median, and by about 0.3 e at most, in perchlorates, where our DFT code's match a calculation with all the electrons."}, "notes": ["A Bader charge is not an oxidation state: in a salt it's usually smaller, and in an alloy it also counts how the atoms share the space.", "Our own script averages the atoms' charges, and gives any maximum of the density on a bond between two like atoms of a non-metal or metalloid to those atoms.", "The remaining notes are on the crystal's structure and ground state.", "The gap in r²SCAN+rVV10 is typically 20 to 30% too narrow, by our tests."], "values": {"mean_charges_e": {"Rb": 0.74, "Be": 1.54, "As": -2.17, "H": -0.86}, "mean_basin_volumes_Å3": {"Rb": 29.9, "Be": 3.5, "As": 47.8, "H": 15.6}}, "structure": {"cell": {"a": 6.949, "b": 3.905, "c": 9.969, "beta": 110.4}, "sites": [["Rb", "2e", 0.2158, 0.25, 0.4082], ["Rb", "2e", 0.7349, 0.25, 0.9481], ["Be", "2e", 0.2187, 0.25, 0.7595], ["As", "2e", 0.6583, 0.25, 0.279], ["H", "2e", 0.0506, 0.25, 0.8192]], "relaxed_in": "r²SCAN+rVV10", "starting_structure": "a calculated one from the Alexandria database"}, "ground_state": {"method": "r²SCAN+rVV10", "program": "our DFT code", "energy_above_hull_meV_per_atom": 61, "magnetic_order": "none"}, "run_times": {"this_property": ["Our DFT code, r²SCAN+rVV10 single point with Bader charges (10 atoms, 144 k-points): 12 s on 4 vCPUs (AMD EPYC)."]}}